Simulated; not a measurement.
{"formula": "TiGa2Al", "space_group": "I-4m2", "property": "optical response and colour of a metal", "method": {"name": "r²SCAN", "program": "dft", "known_error": "In our tests on 21 metals, its reflectance near 633 nm missed the measured one by 4 percentage points in the median, but by 19 to 28 in copper, TiN and AuAl₂, and in an earlier test by 38 in VN."}, "notes": ["The spectrum is that of independent particles, without local fields or spin–orbit coupling. The free electrons' damping isn't calculated, but taken as 0.1 eV. The transitions between bands are smeared by 0.1 eV, and their lifetimes, which would smooth peaks and dips, are left out.", "A reflectance is a flat surface's at normal incidence, and the colour is that of its mirror reflection in daylight. They and ε are means over polarisations. The film is free-standing and has that mean ε, and the sunlight is AM1.5G. The sphere is far smaller than the wavelength, and a value for a range is a mean over photon energy.", "The lowest plasmon is taken as the first energy at which ε₁ rises through zero with an ε₂ under 2, or under 5 if that zero is sharp. The strongest peak of energy loss can lie far higher. Over 8 eV ε₁ often grazes zero, so the plasmon can be many eV wide, and another zero could have counted. Its energy hasn't been tested against measurement."], "values": {"unscreened_plasma_energy_of_free_electrons_eV": 4.7, "least_unscreened_plasma_energy_over_polarisations_eV": 4.33, "polarisation_of_plasmon_and_onset": "across c", "lowest_plasmon_eV": 15.89, "interband_onset_eV": null, "reflectance_percent": {"450 nm": 52, "550 nm": 53, "633 nm": 49, "650 nm": 49}, "permittivity_at_633_nm": {"ε1": 15, "ε2": 20}, "interband_ε2": {"0.5 eV": 20, "0.75 eV": 17, "1 eV": 11, "1.25 eV": 12, "1.5 eV": 20, "2 eV": 20, "3 eV": 23, "5 eV": 17}, "colour_CIELAB": {"L*": 77, "a*": -3, "b*": 0, "C*": 3}, "sunlight_absorbed_by_an_opaque_piece_percent": 48, "daylight_through_a_10_nm_film_percent": 17, "width_of_hyperbolic_range_eV": 0.0, "absorption_of_a_small_sphere_in_water_um2_per_um3": {"400 to 700 nm": 8.2, "700 to 1350 nm": 4.9}, "mean_interband_ε2_from_800_to_2500_nm": 15}, "structure": {"cell": {"a": 3.765, "c": 8.726}, "sites": [["Ti", "2a", 0, 0, 0], ["Ga", "2b", 0, 0, 0.5], ["Ga", "2c", 0, 0.5, 0.25], ["Al", "2d", 0, 0.5, 0.75]], "relaxed_in": "r²SCAN", "starting_structure": "a calculated one from the Open Quantum Materials Database"}, "ground_state": {"method": "r²SCAN", "program": "dft", "energy_above_hull_meV_per_atom": 0, "magnetic_order": "none"}, "notes_on_the_results": {"notes": ["The free electrons' plasma energy is 4.70 eV (4.9 across c and 4.3 along c). The plasmon is given for light polarised across c, where the crystal conducts best. That polarisation's ε₁ first rises through zero at 1.03 eV, but with an ε₂ of 14 that is too damped to count as a plasmon. The lowest zero that is sharp, or has little loss, is the plasmon at 15.89 eV.", "Up to 8 eV, the mean ε₂ of the transitions between bands has local peaks of 27 at 2.4 eV and 28 at 3.6 eV. For light polarised across c, the ε₂ of the transitions between bands is already over 1 at 0.3 eV, the lowest energy that is looked at, so no onset is given. A clear window, in which it stays under 1 just above the plasmon, is looked for only where the plasmon lies under 5 eV.", "At 633 nm, depending on the polarisation, it reflects 46% across c and 54% along c, a contrast of 7 points by the unrounded values.", "Between 0.5 and 5 eV, a small sphere of it in water absorbs with its most prominent peak at 0.98 eV, where its cross-section for each volume is 6.6 μm² per μm³ and ε is −2.8 + 15i for the polarisation that absorbs most. By 5 eV that cross-section has risen further, to 27. The sphere's plasmon needs ε₁ near −3.5 and a small ε₂.", "From 3.67 eV to 4.31 eV, ε₁ is negative for one polarisation and positive for another, and that is the widest of several such stretches. But to count as hyperbolic it has to be larger in size than ε₂ in both, and no such range is 0.05 eV wide. Within that stretch it comes nearest at 4.12 eV, where ε is −5.8 + 24i across c and 6.7 + 27i along c."]}, "run_times": {"this_property": ["r²SCAN single point with independent-particle optics (4 atoms, 972 k-points, 25 empty bands, k·p interpolation between the k-points): 4.8 min on 4 vCPUs (AMD EPYC)."]}}